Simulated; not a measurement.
{"formula": "TlPbBiS3", "space_group": "P2_1/m", "property": "refractive index and optical absorption", "method": {"name": "r²SCAN with spin–orbit coupling, by independent particles, with the shift that would give HSE06's gap without the coupling, and without excitons, local fields or phonons", "program": "dft", "known_error": "In our tests it missed 15 measured gaps of compounds of Tl, Pb or Bi by 0.4 eV on average, mostly too low, and eight refractive indices were 4% too high."}, "notes": ["Each transition is smeared by 0.1 eV, which limits how well an onset is placed.", "The remaining notes are on the crystal's structure and ground state.", "The ground state's two gaps alone don't show whether spin–orbit coupling has inverted the bands.", "Without spin–orbit coupling, the gap in r²SCAN+rVV10 of a compound of Pb, Bi or Po can be far wider than the real one, as it is in PbTe and Bi₂Te₃.", "With spin–orbit coupling a gap in r²SCAN+rVV10 is usually too narrow, unless the bands are inverted, so it needn't be nearer the real one than the gap without."], "caution": "Some of these results are doubtful; see the notes after them.", "values": {"refractive_index_at_long_wavelengths": 4.01, "electronic_permittivity": 16.1, "refractive_index_at_589_nm": 4.42, "refractive_index_at_589_nm_by_polarisation": {"along a": 4.37, "along b": 4.41, "perpendicular to the ab plane": 4.47}, "birefringence_at_long_wavelengths": 0.124, "birefringence_at_589_nm": 0.102, "abbe_number": null, "onset_of_direct_absorption_at_1_per_μm_eV": 0.7, "onset_above_band_gap_eV": 0.18, "onset_of_direct_absorption_at_10_per_μm_eV": 1.51, "direct_absorption_at_589_nm_per_μm": 29, "efficiency_of_an_ideal_solar_cell_0.5_μm_thick_by_direct_absorption_percent": 14.7}, "structure": {"cell": {"a": 7.715, "b": 4.123, "c": 10.066, "beta": 93.08}, "sites": [["Tl", "2e", 0.0799, 0.25, 0.1662], ["Pb", "2e", 0.7508, 0.25, 0.5006], ["Bi", "2e", 0.4163, 0.25, 0.8321], ["S", "2e", 0.1171, 0.25, 0.6583], ["S", "2e", 0.4476, 0.25, 0.3278], ["S", "2e", 0.7151, 0.25, 0.0094]], "relaxed_in": "r²SCAN+rVV10", "starting_structure": "a calculated one from the Alexandria database"}, "ground_state": {"method": "r²SCAN+rVV10", "program": "dft", "energy_above_hull_meV_per_atom": 6, "magnetic_order": "none"}, "notes_on_the_results": {"notes": ["Every transition is moved up by 0.20 eV, which without the coupling would make the least direct gap 1.01 eV, as in HSE06. The coupling narrows r²SCAN's least direct gap by 0.48 eV, to 0.33 eV, which the shift makes 0.53 eV. It narrows r²SCAN's band gap by 0.47 eV, and the same change turns the 1.00 eV in HSE06 into 0.52 eV.", "The polarisations' onsets lie close together: their spread, from where one reaches 1 per μm to where all do, is 0.02 eV.", "Up to 8 eV, the mean ε₂, smoothed by 0.1 eV, has a peak of 22 at 3.2 eV.", "Light of 589 nm lies above the direct gap, so the index there is the real part of a complex one, which we haven't tested and which can change fast with the wavelength. The mean index rises by 0.0648 from 656 to 486 nm, for an Abbe number of 52.7, which doesn't count, since the crystal absorbs at or near those wavelengths.", "Sunlight (AM1.5G) offers 66.0 mA/cm² above the band gap of 0.52 eV, of which a film 500 nm thick on a mirror, with no reflection at its front, absorbs 60.9. With only the radiative loss of a perfect absorber with that gap, a film's efficiency would be 14.7%.", "Without the coupling, by the same functional and shift, absorption would reach 1 per μm at 1.21 eV, which is 0.21 eV above its band gap of 1.00 eV; the spread between polarisations would be 0.18 eV; at 589 nm the absorption would be 10 per μm and the index 4.36; a film's efficiency would be 26.1%.", "The remaining notes are on the crystal's structure and ground state.", "Learned potentials relaxed some other structures of this formula and put them higher, and DFT didn't calculate them, so one may still be lower."]}, "run_times": {"this_property": ["r²SCAN single point, 2 runs (12 atoms): 10 s (36 k-points) and 10 s (120 k-points) on 4 vCPUs.", "r²SCAN single point with band energies (12 atoms, 36 k-points, bands at 86 k-points): 11 s on 16 vCPUs (AMD EPYC).", "r²SCAN single point with band energies, 3 runs (12 atoms, 36 k-points): from 7 s (bands at 20 k-points) to 16 s (bands at 32 k-points) on 4 vCPUs, summing to 30 s.", "HSE06 single point with band energies (12 atoms, 70 k-points, bands at 6 k-points): 19 s on 16 vCPUs (AMD EPYC).", "r²SCAN+SOC single point with band energies (12 atoms, 36 k-points, with a search for the band edges over many further k-points): 9 s on 16 vCPUs (AMD EPYC).", "r²SCAN+SOC ground state and band symmetries (12 atoms, 48 k-points): 84 s on 16 vCPUs (Intel Xeon).", "r²SCAN+SOC single point with independent-particle optics (12 atoms, 120 k-points, 960-point k-mesh for the optics, 236 bands): 3.9 min on 16 vCPUs (AMD EPYC).", "r²SCAN single point with independent-particle optics (12 atoms, 120 k-points, 960-point k-mesh for the optics, 118 bands): 53 s on 16 vCPUs (AMD EPYC).", "r²SCAN single point with independent-particle optics (12 atoms, 60 k-points, 30-point k-mesh for the optics, 118 bands, k·p interpolation between the k-points): 57 s on 4 vCPUs (Intel Xeon).", "Together these used 1.9 vCPU-hours."]}}